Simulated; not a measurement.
{"material": "amorphous Ti₈₉Si₁₁ oxide", "nominal_atomic_percent": {"O": 66.67, "Si": 3.67, "Ti": 29.67}, "how_its_cells_were_made": "The learned potential PET-MAD-S 1.6 cooled 6 melts of about 100 atoms (starting temperature 2600 to 3300 K) at 58 to 72 K/ps, with its pressure corrected to DFT's, to 45% of their starting temperature, and then to 300 K in a few ps. VASP, in r²SCAN+rVV10 without spin, then relaxed each glass's atoms and volume at 0 K. Springs kept the hot anions from pairing. So fast a quench leaves more disorder than a real glass has, and the composition may really crystallise or unmix.", "cell": "Number 1 of 6. One cell's values scatter about the glass's.", "atoms_in_the_cell": {"O": 68, "Si": 4, "Ti": 30}, "structure": {"method": "A learned potential's quench, last relaxed in r²SCAN+rVV10 by our DFT code.", "cubic_cell_side_angstrom": 10.648, "positions_angstrom": {"O": [[2.66, 4.53, 8.87], [6.6, 0.17, 8.38], [0.42, 0.81, 6.93], [1.68, 8.95, 2.46], [9.14, 0.09, 8.46], [2.92, 7.22, 6.38], [6.45, 1.81, 10.38], [8.77, 1.87, 3.9], [2.85, 6.74, 3.36], [8.6, 6.11, 0.9], [3.11, 0.56, 2.71], [4.96, 5.58, 1.96], [6.6, 4.01, 8.86], [9.03, 7.78, 4.17], [2.31, 10.03, 5.15], [4.62, 2.7, 2.19], [4.39, 9.08, 3.16], [9.53, 5.3, 5.23], [4.08, 1.34, 9.18], [5.76, 0.82, 3.37], [0.18, 6.44, 2.68], [2.34, 5.39, 0.88], [1.21, 1.95, 9.23], [10.4, 8.48, 6.74], [1.01, 7.4, 0.16], [10.45, 5.23, 10.29], [3.93, 4.59, 6.1], [2.43, 2.56, 0.66], [8.15, 10.13, 2.62], [3.62, 7.88, 0.97], [10.41, 3.38, 7.48], [8.57, 7.52, 9.16], [8.43, 10.03, 6.19], [7.15, 4.13, 0.78], [6.3, 7.86, 2.05], [4.58, 9.16, 9.34], [5.01, 6.98, 8.12], [4.58, 3.75, 10.48], [3.72, 2.06, 4.68], [10.55, 8.89, 9.28], [9.46, 8.56, 1.11], [2.02, 10.27, 0.16], [2.84, 4.16, 3.39], [8.82, 5.39, 7.91], [6.22, 1.06, 5.84], [4.99, 10.4, 0.97], [8.01, 2.8, 6.55], [9.44, 4.22, 2.56], [6.24, 6.65, 10.19], [2.81, 7.22, 9.19], [6.67, 5.54, 6.74], [7.25, 8.23, 7.35], [9.59, 0.52, 0.42], [5.28, 6.69, 4.6], [4.82, 9.39, 6.48], [7.45, 10.08, 0.05], [0.58, 1.0, 2.38], [6.27, 3.66, 4.53], [2.18, 9.43, 7.87], [0.83, 2.73, 4.41], [6.75, 9.33, 4.57], [2.27, 2.65, 6.94], [0.87, 6.1, 8.0], [1.43, 4.93, 5.87], [10.48, 2.86, 1.01], [8.8, 2.8, 9.67], [10.56, 10.09, 4.53], [7.45, 5.76, 3.19]], "Si": [[4.32, 1.55, 3.27], [8.69, 9.96, 1.09], [0.89, 2.18, 7.62], [6.17, 3.42, 10.33]], "Ti": [[0.87, 1.47, 0.56], [2.63, 5.61, 7.07], [8.25, 3.68, 8.08], [9.72, 7.25, 10.53], [3.1, 2.8, 9.6], [3.42, 9.72, 1.47], [9.17, 4.23, 0.68], [7.27, 2.25, 4.99], [6.16, 9.71, 2.93], [1.61, 8.89, 9.6], [4.56, 7.2, 3.07], [3.8, 8.39, 7.46], [6.94, 6.67, 8.21], [1.68, 7.0, 2.04], [10.42, 5.15, 6.84], [1.47, 10.34, 3.55], [0.97, 9.86, 6.34], [9.07, 8.96, 7.84], [5.4, 0.25, 9.77], [6.78, 6.13, 1.57], [8.76, 9.46, 4.43], [2.49, 3.33, 5.1], [6.53, 10.1, 6.52], [8.22, 0.92, 9.67], [5.59, 5.11, 5.42], [9.23, 5.99, 3.62], [10.25, 2.54, 3.12], [1.57, 5.72, 9.87], [3.63, 4.18, 1.82], [4.61, 7.46, 10.0]]}}, "density": {"method": "The volume that VASP's r²SCAN+rVV10 gave after the learned potential's quench.", "known_error": "It was 4% from the measured density (root mean square) in 45 oxide glasses and dense films.", "g_per_cm3": 3.63}, "thermal_conductivity": {"method": "Calculated by the harmonic theory of Allen and Feldman, in r²SCAN+rVV10 without spin, by our plane-wave PAW DFT code. That relaxed the cell's atoms again at its volume, to 0.003 eV/Å, and found its force constants by perturbation theory, at 500 eV and Γ. They were interpolated to 4×4×4 wavevectors, with the long-ranged forces of the Born charges. A mode's diffusivity sums its couplings to the others by the heat flux, and we gave that sum's delta function a Gaussian's standard deviation of 1.2 meV, which is four spacings of the lower half of the modes. The modes have Bose–Einstein statistics, and the structure is frozen at every temperature. Anharmonicity, the long free paths of sound waves, any electrons' heat and a film's interfaces are left out.", "known_error": "It usually reads low, and it failed its check on films. For about 55 bulk oxide glasses at room temperature, it gave a median 0.8 of the measured value, and 0.65 to 1.1 for eight in ten. About a quarter of those were measured as diffusivities, which we multiplied by our own heat capacities. For 19 oxide and nitride films the median was 0.8 too, but that range was 0.5 to 1.6, and it predicted the changes between one laboratory's films no better than assuming none. In–Zn and In–Ga–Zn oxides read 0.45 to 0.75, and no oxide of Hf or Zr could be checked. Other temperatures are nearly unchecked, and the cold values can be much lower still, as Si₃N₄'s was at 100 K.", "cautions": ["Some of these results are doubtful; see the notes after them."], "at_300_k_w_per_m_k": 1.11, "along_x_y_and_z_at_300_k_w_per_m_k": [1.18, 1.08, 1.06], "by_temperature_w_per_m_k": {"100 K": 0.519, "150 K": 0.741, "200 K": 0.902, "250 K": 1.02, "300 K": 1.11, "400 K": 1.22, "500 K": 1.29, "600 K": 1.33}, "notes_on_the_results": {"cautions": ["In this cell, some interpolated modes away from Γ are imaginary, and are left out.", "In this cell, halving or doubling the Gaussian changes the value at 100 K by 11%."]}}, "dielectric_response": {"method": "Perturbation theory in r²SCAN+rVV10 by our DFT code, on a shifted 2×2×2 mesh, with the ions' part from the harmonic modes at Γ. One soft mode can dominate that part in a cell.", "known_error": "These weren't themselves checked against measurements. In 356 oxide cells both constants were a median 2% above those of a method in VASP, whose static constant erred by about 25% against measured oxides. That one was 1.6 to 1.8 times too high for five of nine films with much La or Zr, and only 0.4 to 0.6 of the four highest measured constants, those of Nb₂O₅, SrTa₂O₆, LaLuO₃ and a bismuth borate.", "electronic_dielectric_constant": 4.95, "static_dielectric_constant": 24.1, "mean_born_charges_e": {"O": -2.51, "Si": 3.99, "Ti": 5.15}}, "run_times": ["r²SCAN+rVV10 relaxation, perturbation theory with a field and Allen–Feldman sums in our DFT code (102 atoms): 544 s on 16 vCPUs (AMD EPYC)."]}